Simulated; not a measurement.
{"formula": "Na2LiHgF6", "space_group": "P1", "property": "band gap", "method": {"name": "HSE06, without phonons or spin–orbit coupling, but for the values that name the coupling", "program": "dft", "known_error": "We have no test on such magnets, and in our tests on 44 magnetic insulators of 3d metals HSE06 missed the measured gap by 0.7 eV on average."}, "notes": ["The least direct gap is taken within one spin.", "HSE06's band edges were sought on its k-mesh, at points where the ground state's bands lie at or near their edges, and where its own levels pointed to a narrower gap. So a place that symmetry doesn't fix is usually taken from those bands, and is only rough.", "That is with the moments along c, and is only an estimate, since a magnet's band edges may be other states in the two methods.", "Coordinates of k are in the reciprocal axes of the conventional cell.", "The remaining notes are on the crystal's structure and ground state.", "r²SCAN can choose the wrong magnetic order, or give one to a crystal that really has none."], "caution": "The crystal's structure or ground state is in some doubt; see the notes after the results.", "structure": {"cell": {"a": 5.549, "b": 5.577, "c": 5.734, "alpha": 61.19, "beta": 62.66, "gamma": 61.43}, "sites": [["Na", "1a", 0, 0, 0], ["Na", "1a", 0.4715, 0.4947, 0.5068], ["Li", "1a", 0.2031, 0.2061, 0.3564], ["Hg", "1a", 0.703, 0.7023, 0.8666], ["F", "1a", 0.0832, 0.3949, 0.6246], ["F", "1a", 0.309, 0.9379, 0.1838], ["F", "1a", 0.425, 0.8318, 0.6469], ["F", "1a", 0.5704, 0.3348, 0.1385], ["F", "1a", 0.8209, 0.0747, 0.6495], ["F", "1a", 0.9323, 0.5711, 0.1397]], "relaxed_in": "r²SCAN", "starting_structure": "a calculated one from the Alexandria database"}, "values": {"band_gap_eV": 1.55, "gap_type": "indirect", "valence_top_at": "Γ", "conduction_bottom_at": "near k = (0.39, 0.21, −0.3)", "least_direct_gap_eV": 1.68, "least_direct_gap_at": "near k = (0.11, 0.32, −0.04)", "band_gap_with_spin_orbit_eV": 1.57, "sizes_of_the_largest_moments_within_atomic_spheres_μB": {"Hg": 0.35, "F": 0.17}}, "ground_state": {"method": "r²SCAN", "program": "dft", "energy_above_hull_meV_per_atom": 64, "band_gap_eV": 0.44, "band_gap_with_spin_orbit_eV": 0.46, "magnetic_order": "ferromagnetic", "kind_of_order_is_decided_in_this_method": false}, "notes_on_the_results": {"notes": ["Both edges belong to the minority spin.", "The gap with spin–orbit coupling is HSE06's, plus the 0.02 eV that the coupling adds to the gap in r²SCAN on this structure.", "The remaining notes are on the crystal's structure and ground state.", "The crystal's relaxation began in space group R3 with 10 atoms in the primitive cell, and didn't keep that symmetry.", "The magnetic order is undecided, since the lowest states are too close to rank with confidence.", "The gap depends on the order: in r²SCAN and on the same k-points, another state, with opposed spins and no net moment, has a gap that is 0.08 eV wider."]}, "run_times": {"this_property": ["HSE06 single point with band energies (10 atoms, 60 k-points, bands at 8 k-points, spin-polarised): 72 s on 16 vCPUs (Intel Xeon)."]}}